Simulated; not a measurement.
{"formula": "Sr2Pt2Ge", "space_group": "C2/c", "property": "plasma frequency and Fermi velocity", "method": {"name": "r²SCAN", "program": "The DFT code and BoltzTraP2 26.3.1", "known_error": "In our tests on 28 metals, its plasma frequencies missed the measured ones by 13% in the median and were mostly too high, most of all in the magnets Fe and FeSn, at 1.7 and 2.6 times the measured."}, "notes": ["BoltzTraP2 interpolated the bands from 4991 irreducible k-points. The sums over the Fermi surface are at 300 K, without spin–orbit coupling. The plasma frequency is Drude's, unscreened. All electrons are taken to have one mean free path λ, which isn't calculated. Correlations that make electrons heavier are left out."], "caution": "The crystal's structure or ground state is in some doubt; see the notes after the results.", "values": {"plasma_frequency_eV": 2.76, "rms_fermi_velocity_1e5_m_per_s": 3.84, "resistivity_times_mean_free_path_1e-16_ohm_m2": 27.0, "lowest_plasma_frequency_eV": 1.85, "highest_plasma_frequency_eV": 3.96, "resistivity_times_mean_free_path_along_best_axis_1e-16_ohm_m2": 14.4, "resistivity_times_mean_free_path_along_worst_axis_1e-16_ohm_m2": 48.9}, "structure": {"cell": {"a": 9.858, "b": 5.913, "c": 8.208, "beta": 101.79}, "sites": [["Sr", "8f", 0.1524, 0.1281, 0.1519], ["Pt", "8f", 0.126, 0.3701, 0.5013], ["Ge", "4e", 0, 0.6046, 0.25]], "relaxed_in": "r²SCAN", "starting_structure": "a calculated one, made by putting other elements into a structure from the Materials Project or the Crystallography Open Database and relaxing it with the learned potential PET-OMat"}, "ground_state": {"method": "r²SCAN", "program": "dft", "energy_above_hull_meV_per_atom": 31, "magnetic_order": "none"}, "notes_on_the_results": {"notes": ["The plasma frequency is 3.96 eV at 5° from c, 1.91 along b and 1.85 at 5° from the normal to the bc plane, with a root mean square of 2.76. On their own k-mesh, these sums have 0.46 states per eV and atom at the Fermi level.", "The resistivity times λ is 14.4 × 10⁻¹⁶ Ω m² at 6° from c, 46.8 along b and 48.9 at 6° from the normal to the bc plane, with a harmonic mean of 27.0.", "The remaining notes are on the crystal's structure and ground state.", "Another structure of this formula, one built by analogy with a form of Ca₂Pd₂Ge, in space group Fdd2, lies 13 meV per atom below the crystal."]}, "run_times": {"this_property": ["r²SCAN single point with band energies, 13 runs (10 atoms, 196 k-points): from 12 s (bands at 88 k-points) to 35 s (bands at 1,248 k-points) on 16 vCPUs, summing to 5.8 min.", "BoltzTraP2, band interpolation and Boltzmann transport, 4 runs (10 atoms, 4 bands): from 3 s (88 irreducible k-points) to 16 s (1,800 irreducible k-points) on 4 vCPUs (Intel Xeon), summing to 26 s.", "BoltzTraP2, band interpolation and Boltzmann transport (10 atoms, 4 bands, 4,991 irreducible k-points): 52 s on 32 vCPUs (Intel Xeon).", "Together these used 2.0 vCPU-hours."]}}